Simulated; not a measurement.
{"formula": "Y2Ti3Si4", "space_group": "P2_1/c", "property": "magnetic moments under pressure", "method": {"name": "r²SCAN, from cells of slightly less and more volume with the shape and atoms relaxed, at 0 K", "program": "dft", "known_error": "In our tests of r²SCAN on three strongly magnetic metals, the net moment's fall with pressure was within 12% of the measured one in two of them, but three times too small in YFe₂, and in 29 crystals whose d ln m/d ln V was 1 or more, another meta-GGA found no magnetic order in half, and typically differed by a factor of two in the rest."}, "caution": "The crystal's structure or ground state is in some doubt; see the notes after the results.", "values": {"log_moment_slope_with_log_volume": 6.4, "hydrostatic_bulk_modulus_GPa": 116}, "structure": {"cell": {"a": 7.051, "b": 7.051, "c": 6.852, "beta": 108.88}, "sites": [["Y", "4e", 0.3096, 0.1694, 0.4327], ["Ti", "2a", 0, 0, 0], ["Ti", "4e", 0.2429, 0.6763, 0.2506], ["Si", "4e", 0.0022, 0.1238, 0.63], ["Si", "4e", 0.4164, 0.5403, 0.6298]], "relaxed_in": "r²SCAN", "starting_structure": "a calculated one from the Alexandria database"}, "ground_state": {"method": "r²SCAN", "program": "dft", "energy_above_hull_meV_per_atom": 0, "magnetic_order": "ferromagnetic"}, "notes_on_the_results": {"notes": ["With 2% less and more volume (steps of 0.02 in ln V), and the shape and atoms relaxed, in the same magnetic order, the pressure changes by +2.42 and −2.22 GPa, which is a bulk modulus of 116 GPa. Each 1% of volume changes a by 0.33%, b by 0.35% and c by 0.31%, and the angles too.", "The integral of the spin density's size, which is 0.18 μB per atom, changes by −12.35% when squeezed and by +13.24% when stretched, so d ln m/d ln V is 6.40. The net moment changes by −0.163 and +0.176 μB per formula unit.", "The remaining notes are on the crystal's structure and ground state.", "DFT often gives a metal weak moments that the real one lacks, so this one's may not be real."]}, "run_times": {"this_property": ["r²SCAN relaxation in a fixed cell, 7 runs (18 atoms, 280 k-points, spin-polarised): from 47 s (1 step) to 3.4 min (4 steps) on 16 vCPUs, summing to 9.3 min."]}}